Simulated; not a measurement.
{"formula": "NaIO4", "space_group": "I4_1/a", "property": "relaxed structure and ground state", "method": {"name": "r²SCAN", "program": "dft", "spin_orbit_shift_from": {"band gap": "r²SCAN+SOC", "formation energy": "r²SCAN+SOC"}, "in_general": "The crystal is relaxed with density functional theory in a plane-wave PAW code, using r²SCAN, a meta-GGA functional, with spin. DFT starts from a learned potential's guess (PET-MAD or PET-OMat) where that lies near the starting structure, and from the starting structure too where the guess goes far. A few collinear magnetic orders are tried wherever a moment survives, and the relaxation keeps the starting symmetry unless such an order lowers it. All this is at 0 K, for perfectly ordered crystals, without zero-point energy, spin–orbit coupling, a Hubbard U or long-range dispersion forces."}, "structure": {"origin_choice": 2, "cell": {"a": 5.316, "c": 11.837}, "sites": [["Na", "4a", 0, 0.25, 0.125], ["I", "4b", 0, 0.25, 0.625], ["O", "16f", 0.1523, 0.0136, 0.7065]], "relaxed_in": "r²SCAN", "starting_structure": "a measured one from the Crystallography Open Database", "before_relaxation": {"space_group": "I4_1/a", "origin_choice": 2, "cell": {"a": 5.337, "c": 11.947}, "sites": [["Na", "4a", 0, 0.25, 0.125], ["I", "4b", 0, 0.25, 0.625], ["O", "16f", 0.1501, 0.0159, 0.7056]]}}, "values": {"volume_Å3_per_atom": 13.94, "density_g_per_cm3": 4.25, "formation_energy_eV_per_atom": -0.69, "cohesive_energy_eV_per_atom": 2.97, "band_gap_eV": 2.66, "least_direct_gap_eV": 2.69, "formation_energy_with_spin_orbit_eV_per_atom": -0.677, "band_gap_with_spin_orbit_eV": 2.66, "magnetic_order": "none"}, "measured": ["Measured at an unlisted temperature: a = 5.337 Å and c = 11.947 Å (Kálmán and Cruickshank, Acta Crystallographica B 26, 1782, 1970; COD 2106357). The relaxed volume is 1.7% smaller. In the measured cell, the relaxed fractional coordinates put every atom within 0.02 Å of its measured place."], "notes_on_the_results": {"notes": ["Relaxed NaIO₄: space group I4_1/a, 12 atoms in the primitive cell, 13.94 Å³ per atom, 4.25 g/cm³", "Neighbours: Na has 8 O (4 at 2.51 and 4 at 2.57 Å) [NaO₈ triangular dodecahedron]. I has 4 O at 1.78 Å [IO₄ tetrahedron, angles 107 to 114°]. O has 1 I at 1.78 Å and 2 Na at 2.51 and 2.57 Å. The shortest Na–Na distance is 3.98 Å.", "Formation energy: −0.690 eV per atom, from bcc Na (space group Im-3m), solid I₂ (space group Cmce) and O₂ molecules.", "Magnetism: no moments survive from a start with parallel spins.", "Band gap (r²SCAN): 2.66 eV, indirect, from the zone-boundary point k = (0, 0, 1) to Γ. The least direct gap is 2.69 eV, at Γ. Here k is in the reciprocal axes of the conventional cell.", "Band gap in r²SCAN, with spin–orbit coupling: 2.66 eV, against 2.66 eV without it. With it the least direct gap is 2.69 eV.", "In r²SCAN the coupling raises the formation energy by 0.013 eV per atom, to −0.677."]}, "run_times": {"this_calculation": ["r²SCAN single point, 3 runs (12 atoms): from 2 s (32 k-points) to 16 s (75 k-points, spin-polarised) on 4 vCPUs, summing to 24 s.", "r²SCAN relaxation (12 atoms, 75 k-points, 6 steps): 24 s on 4 vCPUs (Intel Xeon).", "r²SCAN single point with band energies, 2 runs (12 atoms, 75 k-points): 4 s (bands at 21 k-points) and 12 s (bands at 81 k-points) on 4 vCPUs.", "r²SCAN+SOC single point with band energies (12 atoms, 32 k-points, bands at 10 k-points): 25 s on 4 vCPUs (AMD EPYC).", "Together these used 5.9 vCPU-minutes."]}}